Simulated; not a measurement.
{"formula": "Ba2Pd6ZnB", "space_group": "R-3m", "property": "orbital make-up of the electronic states", "method": {"name": "r²SCAN, with Löwdin's projections of the states", "program": "our DFT code", "known_error": "In our tests on 61 crystals, our DFT code and VASP agreed within 0.05 eV on a centre and 1 point on a share nine times in ten, but another choice of orbitals often changes a share by 10 to 60% of itself, and typically moves a centre by 0.1 eV, or by 0.3 for an early metal's d and 0.7 for a metal's p."}, "notes": ["Our DFT code projects the states on free atoms' orbitals, made orthogonal by Löwdin's method, and our own script averages over energy, so counts and shares are approximate.", "A shell's centre is the mean energy of the middle 80% of its filled states, over all its element's atoms, and its marks are the means around their 10% and 90% points. Its count includes its share of the bonds, so a formally empty shell has one too.", "In our tests against measurement (in arXiv:1505.05245 and arXiv:2007.11150), r²SCAN put the d states of Zn and Cd 1.6 to 3.2 eV too high.", "Energies are from the Fermi level, and states are counted down to −12 eV, or −17 for Ba 5p, Zn 3d and B 2p. A shell may have gaps between its marks, so its centre is a mean and needn't be a level. Weight in a distant band can pull a mark far out, and the centre too.", "Densities of states are of both spins, and are converged to about 5%, except beside narrow peaks and in dips. Those at the Fermi level are averaged over about 0.1 eV, so beside a steep edge they take in its tail.", "The rest of the states lies in shells that aren't named, such as most elements' outer s, or in no orbital, as between the atoms. Most metals' empty p shells aren't projected on, so their neighbours' counts and shares take in part of that weight.", "The empty d shell of Ba is projected on for the shares, and not for the counts.", "The d shell of Ba is wide enough to take in part of the neighbours' states, so its weight at the Fermi level can be too high.", "These states are calculated without spin–orbit coupling, which would split Ba 5p."], "values": {"filled_shells": {"Ba 5p": {"electrons_per_atom": 6.0, "centre_eV": -13.41, "lower_mark_eV": -13.7, "upper_mark_eV": -12.4}, "Pd 4d": {"electrons_per_atom": 9.4, "centre_eV": -2.9, "lower_mark_eV": -4.6, "upper_mark_eV": -1.6}, "Zn 3d": {"electrons_per_atom": 10.0, "centre_eV": -7.21, "lower_mark_eV": -7.3, "upper_mark_eV": -6.9}, "B 2p": {"electrons_per_atom": 2.4, "centre_eV": -4.38, "lower_mark_eV": -5.9, "upper_mark_eV": -0.6}}, "states_at_the_fermi_level_per_eV_per_atom": 0.31, "mean_states_per_eV_per_atom_in_ranges_from_the_fermi_level": {"−1.5 to 0 eV": 0.42, "−0.3 to 0 eV": 0.29, "0 to 0.3 eV": 0.34, "0 to 1.5 eV": 0.41}, "shares_at_the_fermi_level_percent": {"Pd 4d": 28, "B 2p": 19, "Ba 5d": 18, "the rest": 35}, "states_at_the_fermi_level_per_eV_per_atom_of_its_element": {"Ba 5d": 0.28, "Pd 4d": 0.14, "Zn 3d": 0.01, "B 2p": 0.6}}, "structure": {"cell": {"a": 5.935, "c": 19.138}, "sites": [["Ba", "6c", 0, 0, 0.2786], ["Pd", "18h", 0.1576, 0.8424, 0.1087], ["Zn", "3a", 0, 0, 0], ["B", "3b", 0, 0, 0.5]], "relaxed_in": "r²SCAN", "starting_structure": "a calculated one from the Alexandria database"}, "ground_state": {"method": "r²SCAN", "program": "our DFT code", "energy_above_hull_meV_per_atom": 44, "magnetic_order": "none"}, "notes_on_the_results": {"notes": ["Within 1.5 eV of the Fermi level the density of states, per eV and atom and averaged over about 0.1 eV, is highest (1.12) at the lower end of that range. Within 1.5 eV of the Fermi level it is lowest (0.097) at −0.55 eV."]}, "run_times": {"this_property": ["Our DFT code, r²SCAN single point with density of states, 2 runs (10 atoms, 7×7×7 k-mesh, 13×13×13 k-mesh for the density of states): 23 to 24 s each on 16 vCPUs (AMD EPYC).", "Of these, the runs added for the analysis of the shells (methods run: r²SCAN) used 6.1 vCPU-minutes.", "Of these, the runs added for the analysis of the Fermi level (methods run: r²SCAN) used 6.4 vCPU-minutes.", "A calculation may also rest on runs that weren't added for it."]}}